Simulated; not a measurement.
{"formula": "Ba2RhCu", "space_group": "R3m", "property": "orbital make-up of the electronic states", "method": {"name": "r²SCAN+rVV10, with Löwdin's projections of the states", "program": "our DFT code", "known_error": "In our tests on 61 crystals, our DFT code and VASP agreed within 0.05 eV on a centre and 1 point on a share nine times in ten, but another choice of orbitals often changes a share by 10 to 60% of itself, and typically moves a centre by 0.1 eV, or by 0.3 for an early metal's d and 0.7 for a metal's p."}, "notes": ["Our DFT code projects the states on free atoms' orbitals, made orthogonal by Löwdin's method, and our own script averages over energy, so counts and shares are approximate.", "A shell's centre is the mean energy of the middle 80% of its filled states, over all its element's atoms, and its marks are the means around their 10% and 90% points. Its count includes its share of the bonds, so a formally empty shell has one too.", "Energies are from the Fermi level, and states are counted down to −12 eV, or −17 for Ba 5p. A shell may have gaps between its marks, so its centre is a mean and needn't be a level. Weight in a distant band can pull a mark far out, and the centre too.", "Densities of states are of both spins, and are converged to about 5%, except beside narrow peaks and in dips. Those at the Fermi level are averaged over about 0.1 eV, so beside a steep edge they take in its tail.", "The rest of the states lies in shells that aren't named, such as most elements' outer s, or in no orbital, as between the atoms. Most metals' empty p shells aren't projected on, so their neighbours' counts and shares take in part of that weight.", "The empty d shell of Ba is projected on for the shares, and not for the counts.", "The d shell of Ba is wide enough to take in part of the neighbours' states, so its weight at the Fermi level can be too high.", "These states are calculated without spin–orbit coupling, which would split Ba 5p."], "values": {"filled_shells": {"Ba 5p": {"electrons_per_atom": 6.0, "centre_eV": -13.87, "lower_mark_eV": -14.1, "upper_mark_eV": -13.7}, "Rh 4d": {"electrons_per_atom": 8.9, "centre_eV": -1.76, "lower_mark_eV": -3.3, "upper_mark_eV": -0.8}, "Cu 3d": {"electrons_per_atom": 9.8, "centre_eV": -2.82, "lower_mark_eV": -3.3, "upper_mark_eV": -1.4}}, "states_at_the_fermi_level_per_eV_per_atom": 0.33, "mean_states_per_eV_per_atom_in_ranges_from_the_fermi_level": {"−1.5 to 0 eV": 1.08, "−0.3 to 0 eV": 1.16, "0 to 0.3 eV": 0.21, "0 to 1.5 eV": 0.78}, "shares_at_the_fermi_level_percent": {"Ba 5d": 39, "Rh 4d": 23, "Cu 3d": 9, "the rest": 29}, "states_at_the_fermi_level_per_eV_per_atom_of_its_element": {"Ba 5d": 0.26, "Rh 4d": 0.3, "Cu 3d": 0.13}}, "structure": {"cell": {"a": 4.368, "c": 25.065}, "sites": [["Ba", "3a", 0, 0, 0], ["Ba", "3a", 0, 0, 0.1619], ["Rh", "3a", 0, 0, 0.4142], ["Cu", "3a", 0, 0, 0.7477]], "relaxed_in": "r²SCAN+rVV10", "starting_structure": "a calculated one from the Alexandria database"}, "ground_state": {"method": "r²SCAN+rVV10", "program": "our DFT code", "energy_above_hull_meV_per_atom": 0, "magnetic_order": "none"}, "notes_on_the_results": {"notes": ["Within 1.5 eV of the Fermi level the density of states, per eV and atom and averaged over about 0.1 eV, is highest (2.21) at −1.20 eV. It stays above half of that from −1.93 to −0.93 eV, which reaches beyond those 1.5 eV. Within 1.5 eV of the Fermi level it is lowest (0.17) at +0.15 eV."]}, "run_times": {"this_property": ["Our DFT code, r²SCAN+rVV10 single point with density of states, 2 runs (4 atoms, 10×10×10 k-mesh, 18×18×18 k-mesh for the density of states): 31 to 36 s each on 16 vCPUs (AMD EPYC).", "Of these, the runs added for the analysis of the shells (methods run: r²SCAN+rVV10) used 9.6 vCPU-minutes.", "Of these, the runs added for the analysis of the Fermi level (methods run: r²SCAN+rVV10) used 8.3 vCPU-minutes.", "A calculation may also rest on runs that weren't added for it."]}}